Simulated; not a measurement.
{"formula": "InBO3", "space_group": "R-3c", "property": "surface energy and band edges", "of": {"face": "(0 1 -1 2)", "termination": "half a plane of BO, with O at 1.05 Å beneath it as cut"}, "method": {"name": "r²SCAN on a slab, with HSE06 for the band edges that are marked so", "program": "dft", "known_error": "In our tests on ten faces, ionisation energies were on average 0.4 eV off in HSE06 and 0.8 in r²SCAN, and up to 1.1 and 1.7 too low (MgO), and seven faces' affinities 0.3 and 0.4 eV off on average, and up to 0.9 and 1.2; the surface energy is untested."}, "notes": ["The band edges are the crystal's own, and leave out the face's states in the gap.", "The cut leaves half of one plane on each side, and a face that ends in a whole plane can have very different values.", "The cut breaks 7.0 B–O (1.38 Å) and 7.0 In–O (2.17 Å) bonds per nm², for the two new faces together.", "The slab is bare and stoichiometric. A learned potential (PET-OMat) chose its cut and starting positions, from which r²SCAN relaxed it, with its middle held. A reconstruction may have been missed.", "The remaining notes are on the crystal's structure and ground state.", "The gap in r²SCAN is typically 20 to 30% too narrow, by our tests."], "caution": "Some of these results are doubtful; see the notes after them.", "structure": {"cell": {"a": 4.841, "c": 15.511}, "sites": [["In", "6b", 0, 0, 0], ["B", "6a", 0, 0, 0.25], ["O", "18e", 0.2844, 0, 0.25]], "relaxed_in": "r²SCAN", "starting_structure": "a measured one from the Crystallography Open Database", "slab": {"atoms": 50, "thickness_A": 18.4, "surface_cell": {"a": 4.84, "b": 5.88, "gamma": 90.0}}}, "values": {"surface_energy_J_per_m2": 1.22, "ionisation_energy_eV": 8.38, "electron_affinity_eV": 4.8, "ionisation_energy_hse06_eV": 9.2, "electron_affinity_hse06_eV": 4.49, "gap_at_face_eV": 2.64, "filled_surface_states_above_valence_top_eV": 0.66, "empty_surface_states_below_conduction_bottom_eV": 0.28, "tensile_surface_stress_averaged_over_directions_N_per_m": 1.1, "outer_atoms_move_out_from_slab_middle_A": {"O": -0.22, "B": -0.62}}, "ground_state": {"method": "r²SCAN", "program": "dft", "energy_above_hull_meV_per_atom": 0, "magnetic_order": "none"}, "notes_on_the_results": {"notes": ["Relaxing forms new B–O bonds of 1.42 Å in place of severed ones.", "It moves O atoms by up to 1.0 Å, so the values are of a face that has rearranged, and may no longer end as it was cut."]}, "run_times": {"this_property": ["The learned potential PET-OMat, first guess at the structure, which DFT may not use (10 atoms): 8 s on 4 vCPUs (Intel Xeon).", "The learned potential PET-OMat, screening and relaxations of candidate slabs, 3 runs (at most 128 atoms): from 95 s (1 face) to 7.2 min (13 faces) on 16 vCPUs (Intel Xeon), summing to 11 min.", "r²SCAN relaxation in a fixed cell (40 atoms, 12 k-points, cell with vacuum, 5 steps): 4 s on one H100 GPU.", "r²SCAN relaxation in a fixed cell, 5 runs (cell with vacuum): from 14 s (30 atoms, 12 k-points, 6 steps) to 1.8 min (180 atoms, 4 k-points, 5 steps) on 16 vCPUs (AMD EPYC), summing to 3.9 min.", "r²SCAN single point (40 atoms, 15 k-points, cell with vacuum): 3 s on one H100 GPU.", "r²SCAN single point, 5 runs: from 9 s (10 atoms, 135 k-points) to 52 s (20 atoms, 78 k-points) on 4 vCPUs, summing to 1.8 min.", "r²SCAN single point, 6 runs (cell with vacuum): from 9 s (30 atoms, 20 k-points) to 79 s (180 atoms, 6 k-points) on 16 vCPUs (AMD EPYC), summing to 3.4 min.", "r²SCAN single point with band energies, 3 runs (cell with vacuum): from 27 s (60 atoms, 15 k-points, bands at 22 k-points) to 2.8 min (180 atoms, 6 k-points, bands at 14 k-points) on 16 vCPUs (AMD EPYC), summing to 3.8 min.", "r²SCAN single point with band energies, 2 runs (10 atoms, bands at 1 k-point): 4 s (4×4×4 k-mesh) and 8 s (108 k-points) on 4 vCPUs (AMD EPYC).", "HSE06 single point (10 atoms, 4×4×4 k-mesh): 6 s on 16 vCPUs (Intel Xeon).", "HSE06 single point, 2 runs (cell with vacuum): 2.9 min (30 atoms, 9 k-points) and 3.7 min (40 atoms, 6 k-points) on 16 vCPUs (AMD EPYC).", "HSE06 single point (120 atoms, 4 k-points, cell with vacuum): 3.4 h on 32 vCPUs (AMD EPYC).", "Together these used 117 vCPU-hours and 6 s of an H100.", "These runs were for 3 cuts of its faces together."]}}